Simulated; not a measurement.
{"formula": "HfFe4Ir", "space_group": "F-43m", "property": "plasma frequency and Fermi velocity", "method": {"name": "r²SCAN", "program": "The DFT code and BoltzTraP2 26.3.1", "known_error": "In our tests on 28 metals, its plasma frequencies missed the measured ones by 13% in the median and were mostly too high, most of all in the magnets Fe and FeSn, at 1.7 and 2.6 times the measured."}, "notes": ["BoltzTraP2 interpolated the bands from 104 irreducible k-points. The sums over the Fermi surface are at 300 K, without spin–orbit coupling. The plasma frequency is Drude's, unscreened. All electrons are taken to have one mean free path λ, which isn't calculated. Correlations that make electrons heavier are left out.", "These are the figures of the magnetic order that is given, and can change much with that order.", "The remaining notes are on the crystal's structure and ground state.", "r²SCAN puts the magnetic metals Cr, Fe and Co too low in energy beside many of their compounds, so one that has been made can seem unstable, most of all where that element is among its competing phases.", "The magnetic orders were compared without spin–orbit coupling, which is strong on Ir, and can change which is lowest.", "r²SCAN can give a metal moments that are too large, or that the real one lacks, and can choose the wrong order."], "structure": {"cell": {"a": 6.864}, "sites": [["Hf", "4a", 0, 0, 0], ["Fe", "16e", 0.6245, 0.6245, 0.6245], ["Ir", "4c", 0.25, 0.25, 0.25]], "relaxed_in": "r²SCAN", "starting_structure": "a calculated one from the Alexandria database"}, "values": {"plasma_frequency_eV": 3.42, "rms_fermi_velocity_1e5_m_per_s": 3.0, "resistivity_times_mean_free_path_1e-16_ohm_m2": 14.0, "spin_polarisation_of_current_percent": 21}, "ground_state": {"method": "r²SCAN", "program": "dft", "energy_above_hull_meV_per_atom": 95, "magnetic_order": "ferromagnetic"}, "notes_on_the_results": {"notes": ["The mean plasma frequency is 2.66 eV for the majority spin and 2.15 eV for the minority spin, which add in squares. In these sums the two spins have 0.18 and 0.49 states per eV and atom, with root-mean-square velocities of 4.46 and 2.21 × 10⁵ m/s. With one relaxation time, the current's spin polarisation is 21%, in favour of the majority spin."]}, "run_times": {"this_property": ["r²SCAN single point with band energies, 2 runs (6 atoms, 10×10×10 k-mesh, spin-polarised): 13 s (bands at 45 k-points) and 31 s (bands at 104 k-points) on 4 vCPUs.", "r²SCAN single point with band energies (6 atoms, 10×10×10 k-mesh, bands at 320 k-points, spin-polarised): 19 s on 16 vCPUs (AMD EPYC).", "BoltzTraP2, band interpolation and Boltzmann transport, 2 runs (6 atoms, 9 bands): 10 s (104 irreducible k-points) and 11 s (45 irreducible k-points) on 4 vCPUs (Intel Xeon).", "Together these used 9.4 vCPU-minutes."]}}